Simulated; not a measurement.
{"formula": "TlBr4", "space_group": "C2/m", "property": "orbital make-up of the electronic states", "method": {"name": "r²SCAN+rVV10, with Löwdin's projections of the states", "program": "our DFT code", "known_error": "In our tests on 61 crystals, our DFT code and VASP agreed within 0.05 eV on a centre and 1 point on a share nine times in ten, but another choice of orbitals often changes a share by 10 to 60% of itself, and typically moves a centre by 0.1 eV, or by 0.3 for an early metal's d and 0.7 for a metal's p."}, "notes": ["Our DFT code projects the states on free atoms' orbitals, made orthogonal by Löwdin's method, and our own script averages over energy, so counts and shares are approximate.", "A shell's centre is the mean energy of the middle 80% of its filled states, over all its element's atoms, and its marks are the means around their 10% and 90% points. Its count includes its share of the bonds, so a formally empty shell has one too.", "Energies are from the valence-band top, and states are counted down to −17 eV. A shell may have gaps between its marks, so its centre is a mean and needn't be a level. Weight in a distant band can pull a mark far out, and the centre too.", "The shares of the highest filled and the lowest empty state are means over any states that are degenerate with them. Those within 0.3 eV can differ, since a flatter band nearby can outweigh that state.", "The rest of the states lies in shells that aren't named, such as most elements' outer s, or in no orbital, as between the atoms.", "These states are calculated without spin–orbit coupling, which would split Br 4p and Tl 6p.", "The remaining notes are on the crystal's structure and ground state.", "The gap of a halide in r²SCAN+rVV10 is typically 25 to 35% too narrow, by our tests."], "caution": "The crystal's structure or ground state is in some doubt; see the notes after the results.", "values": {"filled_shells": {"Tl 6s": {"electrons_per_atom": 1.1, "centre_eV": -5.87, "lower_mark_eV": -10.5, "upper_mark_eV": -5.4}, "Tl 6p": {"electrons_per_atom": 1.4, "centre_eV": null, "lower_mark_eV": null, "upper_mark_eV": -2.1}, "Br 4p": {"electrons_per_atom": 5.2, "centre_eV": -1.71, "lower_mark_eV": -4.1, "upper_mark_eV": -0.5}}, "shares_within_0.3_eV_of_the_valence_band_top_percent": {"Br 4p": 99, "the rest": 1}, "shares_within_0.3_eV_of_the_conduction_band_bottom_percent": {"Br 4p": 58, "Tl 6s": 39, "the rest": 3}, "shares_of_the_highest_filled_state_percent": {"Br 4p": 99, "the rest": 1}, "shares_of_the_lowest_empty_state_percent": {"Br 4p": 57, "Tl 6s": 40, "the rest": 3}}, "structure": {"cell": {"a": 6.914, "b": 11.871, "c": 9.359, "beta": 79.53}, "sites": [["Tl", "4g", 0, 0.1687, 0], ["Br", "4i", 0.1146, 0, 0.1721], ["Br", "4i", 0.3431, 0, 0.4761], ["Br", "8j", 0.1327, 0.3272, 0.1753]], "relaxed_in": "r²SCAN+rVV10", "starting_structure": "a calculated one from the Alexandria database"}, "ground_state": {"method": "r²SCAN+rVV10", "program": "our DFT code", "energy_above_hull_meV_per_atom": 53, "magnetic_order": "none"}, "notes_on_the_results": {"notes": ["Part of Tl 6p lies far down, among the s bands, which pull its lower mark down to −14.3 eV, and can pull its centre too, which comes out at −6.30 eV, so neither is given as a value.", "The remaining notes are on the crystal's structure and ground state.", "The crystal's relaxation moved far from the starting structure."]}, "run_times": {"this_property": ["Our DFT code, r²SCAN+rVV10 single point with density of states (10 atoms, 75 k-points, 600-point k-mesh for the density of states): 44 s on 16 vCPUs (Intel Xeon)."]}}